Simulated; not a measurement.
{"formula": "C18H4F10N2O", "space_group": "P1", "property": "refractive index and optical absorption", "method": {"name": "r²SCAN+rVV10 by independent particles, moved to HSE06's gap, without excitons, local fields, phonons or spin–orbit coupling", "program": "dft", "known_error": "In our tests on three crystals of molecules or rare-gas atoms the refractive index was 6 to 9% too high, partly because their relaxed cells are denser than the measured ones."}, "notes": ["Local fields, which are strong in a molecule or a molecular ion, would lower the index most along its bonds, and can halve the birefringence, though they hardly changed a carbonate's.", "The onsets rest on HSE06's gap, which is too narrow in such crystals, and leave out excitons, which lower a real edge and so take back much of that error, or reverse it. In our two tests, that gap lay 0.3 and 0.4 eV above the measured edge of absorption.", "Coordinates of k are in the reciprocal axes of the conventional cell."], "caution": "The crystal's structure or ground state is in some doubt; see the notes after the results.", "values": {"refractive_index_at_long_wavelengths": 2.0, "electronic_permittivity": 3.99, "refractive_index_at_589_nm": 2.51, "refractive_index_at_589_nm_by_polarisation": {"at 41° from c": 1.55, "at 6° from b": 1.92, "at 42° from a": 3.58}, "birefringence_at_long_wavelengths": 1.025, "birefringence_at_589_nm": 2.031, "abbe_number": null, "onset_of_direct_absorption_at_1_per_μm_eV": 2.46, "onset_above_band_gap_eV": 0.03, "onset_of_direct_absorption_at_10_per_μm_eV": 2.46, "direct_absorption_at_589_nm_per_μm": 0, "efficiency_of_an_ideal_solar_cell_0.5_μm_thick_by_direct_absorption_percent": 13.1}, "structure": {"cell": {"a": 4.608, "b": 6.406, "c": 13.433, "alpha": 76.92, "beta": 87.41, "gamma": 85.91}, "sites": [["C", "1a", 0, 0, 0], ["C", "1a", -0.0028, 0.4945, 0.7514], ["C", "1a", 0.0604, 0.7882, 0.9963], ["C", "1a", 0.0936, 0.2525, 0.2739], ["C", "1a", 0.1109, 0.6593, 0.6778], ["C", "1a", 0.1346, 0.5255, 0.3655], ["C", "1a", 0.2278, 0.4372, 0.2818], ["C", "1a", 0.2689, 0.6892, 0.9368], ["C", "1a", 0.4951, 0.7077, 0.1856], ["C", "1a", 0.6365, 0.7476, 0.8067], ["C", "1a", 0.7115, 0.7911, 0.1115], ["C", "1a", 0.7573, 0.9098, 0.7303], ["C", "1a", 0.7757, 0.0023, 0.0736], ["C", "1a", 0.7631, 0.5386, 0.8133], ["C", "1a", 0.7915, 0.2546, 0.4231], ["C", "1a", 0.879, 0.1623, 0.342], ["C", "1a", 0.9213, 0.4362, 0.4349], ["C", "1a", 0.9903, 0.8675, 0.6677], ["H", "1a", 0.111, 0.1321, 0.9539], ["H", "1a", 0.2869, 0.5141, 0.9544], ["H", "1a", 0.3703, 0.8301, 0.2168], ["H", "1a", 0.6715, 0.1392, 0.0982], ["O", "1a", 0.8849, 0.6591, 0.0642], ["N", "1a", 0.42, 0.8143, 0.868], ["N", "1a", 0.4444, 0.5066, 0.2096], ["F", "1a", 0.1033, 0.0256, 0.5984], ["F", "1a", 0.1194, 0.2964, 0.7636], ["F", "1a", 0.1686, 0.1634, 0.195], ["F", "1a", 0.2627, 0.6935, 0.384], ["F", "1a", 0.3352, 0.6182, 0.6184], ["F", "1a", 0.5853, 0.1698, 0.4892], ["F", "1a", 0.6463, 0.1103, 0.7175], ["F", "1a", 0.6627, 0.3745, 0.8835], ["F", "1a", 0.7493, -0.0082, 0.3282], ["F", "1a", 0.8423, 0.5219, 0.5142]], "relaxed_in": "r²SCAN+rVV10", "starting_structure": "a measured one from the Crystallography Open Database"}, "ground_state": {"method": "r²SCAN+rVV10", "program": "dft", "energy_above_hull_meV_per_atom": 379, "magnetic_order": "none"}, "notes_on_the_results": {"notes": ["Every transition is moved up by 0.59 eV, which makes the least direct gap 2.46 eV, as in HSE06. The band gap in HSE06 is 2.43 eV, and without phonons nothing is absorbed between the two.", "The transition across r²SCAN+rVV10's least direct gap, at the zone-boundary point k = (0.5, 0, 0.5), is allowed: its Kane energy 2|p|²/m is 2.16 eV, as a mean over polarisations.", "Some polarisation reaches 1 per μm at 2.46 eV, and at 3.36 eV all of them do, a spread of 0.90 eV. The first polarisation lies at 36° from a and the last at 29° from a, 58° apart.", "Up to 9 eV, the mean ε₂, smoothed by 0.1 eV, has peaks of 9.6 at 2.5 eV, 1.4 at 3.8 eV, 1.9 at 4.9 eV and 3.9 at 5.9 eV.", "The mean index rises by 0.0162 from 656 to 486 nm, for an Abbe number of 93.9, which doesn't count, since the crystal absorbs at or near those wavelengths.", "Sunlight (AM1.5G) offers 7.1 mA/cm² above the band gap of 2.43 eV, of which a film 500 nm thick on a mirror, with no reflection at its front, absorbs 6.7. With only the radiative loss of a perfect absorber with that gap, a film's efficiency would be 13.1%.", "The remaining notes are on the crystal's structure and ground state.", "Its volume ends 8% smaller than in the measured structure from which it began. The calculation leaves out thermal and zero-point expansion.", "In our tests on crystals of molecules, so narrow a gap in r²SCAN+rVV10 was typically 25 to 40% narrower than HSE06's, which may itself be too narrow."]}, "run_times": {"this_property": ["HSE06 single point with band energies (35 atoms, 30 k-points, bands at 7 k-points): 38 s on 16 vCPUs (AMD EPYC).", "r²SCAN+rVV10 single point with independent-particle optics (35 atoms, 48 k-points, 24-point k-mesh for the optics, 171 bands, k·p interpolation between the k-points): 32 s on 16 vCPUs (AMD EPYC).", "r²SCAN+rVV10 single point with independent-particle optics (35 atoms, 48 k-points, 1 k-point for the optics, 47 empty bands): 36 s on 16 vCPUs (AMD EPYC).", "Together these used 28 vCPU-minutes."]}}